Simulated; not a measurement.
{"formula": "Y2Ge2O7", "space_group": "Fd-3m", "property": "core-level shift in X-ray photoemission", "of": {"line": "Y 3d", "reference": "yttrium, in space group 194"}, "method": {"name": "r²SCAN without spin–orbit coupling, with a core electron taken out of one atom in a supercell of 88 atoms, and the valence electrons relaxed (ΔSCF). Our own script subtracts the reference crystal's result", "program": "VASP 6.6.1, with our DFT code and pydefect 0.10.1 for a charged supercell's images", "known_error": "In our tests on 16 lines of oxides with a gap, 11 shifts were 0.4 to 1.5 eV above the measured ones, by 1.1 on average, and the others, which were Ti's and those of the narrow-gap Bi₂O₂Se, were up to 0.8 below them."}, "notes": ["The hole leaves the supercell charged. The screening part includes a correction of +0.51 eV for its periodic images, with the electrons' permittivity of 4.1 that our DFT code gives in r²SCAN.", "Counted from the valence band's top, as the known error's measurements of such crystals are too, a shift tells as much of that top as of the atom's charge. Counted from the Fermi level, as most spectra are, the line would lie higher by up to that top's real distance from the conduction band. The top is r²SCAN's, whose error differs between kinds of state, so a small shift between two crystals with unlike tops may be the functional's.", "A positive shift is a higher binding energy than the reference's. The initial-state part is from the level's depth in the ground state, and the screening part is positive where the hole is screened less well than in the reference. Satellites, vibrations and surfaces are left out.", "The level's depth is from the crystal's own cell, and the screening part from two runs of the supercell with the same settings, with the hole and without. There the hole's atom is a species of its own, and the others may have softer PAW files.", "The reference was calculated at its measured structure.", "The remaining notes are on the crystal's structure and ground state.", "The gap in r²SCAN is typically 20 to 30% too narrow, by our tests."], "values": {"binding_energy_from_the_valence_band_top_eV": 154.99, "binding_energy_shift_eV": -0.81, "initial_state_part_eV": -3.21, "screening_part_eV": 2.4, "counted_from": "the valence band's top", "reference_counted_from": "the Fermi level"}, "structure": {"origin_choice": 2, "cell": {"a": 9.915}, "sites": [["Y", "16c", 0, 0, 0], ["Ge", "16d", 0.5, 0.5, 0.5], ["O", "8a", 0.125, 0.125, 0.125], ["O", "48f", 0.4236, 0.125, 0.125]], "relaxed_in": "r²SCAN", "starting_structure": "a calculated one from the Materials Project"}, "ground_state": {"method": "r²SCAN", "program": "our DFT code", "energy_above_hull_meV_per_atom": 0, "magnetic_order": "none"}, "run_times": {"this_property": ["Our DFT code, r²SCAN DFPT permittivity and Born charges with their ground state (22 atoms, 4×4×4 k-mesh, further k-points of its own for the field's response): 13 s on 16 vCPUs (AMD EPYC).", "pydefect, image-charge correction: 2 s on 4 vCPUs (AMD EPYC).", "Its runs, timed or not, include those on its reference."]}}